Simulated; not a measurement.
{"formula": "Ba2PtAu3Ga4", "space_group": "P-4m2", "property": "relaxed structure and formation energy", "method": {"name": "r²SCAN", "program": "dft", "known_error": "On alloys and other crystals with few anions or none in our tests, it missed measured formation enthalpies by 0.05 eV per atom and volumes by 1.5% on average. Its competing phases and elements may have used any of our builds. Put on one zero, their energies agreed within 0.13 meV per atom in nine of ten, but about one magnetic run in fifty ended in another state."}, "notes": ["A learned potential took the relaxation's first steps, and DFT finished it. No distortion of lower symmetry was looked for, except any that an order of spins or orbitals brings, so the crystal may be unstable against one.", "The values with spin–orbit coupling rest on a further run, with no atom moved. All the others leave it out.", "The hull is built from a list of measured and predicted phases of these elements, in the same method. Most of those were relaxed by a learned potential and then loosely by DFT, which in a few left the potential's cell as it was.", "In our tests the cohesive energies of 22 transition metals missed by 0.4 eV per atom on average, and a compound carries its elements' errors in proportion.", "The states at the Fermi level are averaged over about 0.1 eV.", "A label such as Au1 counts that element's sites, in the structure's order.", "The formation energy is relative to bcc Ba, fcc Pt, fcc Au and α-Ga.", "Our list of phases has no other structure of this formula, so none was compared."], "structure": {"cell": {"a": 4.621, "c": 10.47}, "sites": [["Ba", "2g", 0, 0.5, 0.2482], ["Pt", "1a", 0, 0, 0], ["Au", "1b", 0.5, 0.5, 0], ["Au", "2g", 0, 0.5, 0.6278], ["Ga", "1c", 0.5, 0.5, 0.5], ["Ga", "1d", 0, 0, 0.5], ["Ga", "2g", 0, 0.5, 0.8866]], "relaxed_in": "r²SCAN", "before_relaxation": {"source": "a calculated one from the Alexandria database", "space_group": "P-4m2", "cell": {"a": 4.663, "c": 10.633}, "sites": [["Ba", "2g", 0, 0.5, 0.2485], ["Pt", "1a", 0, 0, 0], ["Au", "1b", 0.5, 0.5, 0], ["Au", "2g", 0, 0.5, 0.6306], ["Ga", "1c", 0.5, 0.5, 0.5], ["Ga", "1d", 0, 0, 0.5], ["Ga", "2g", 0, 0.5, 0.8864]]}}, "values": {"formation_energy_eV_per_atom": -0.678, "energy_above_hull_meV_per_atom": 23, "cohesive_energy_eV_per_atom": 3.82, "band_gap_eV": 0.0, "states_at_fermi_level_per_eV_per_atom": 0.52, "unenhanced_sommerfeld_coefficient_mJ_per_K2_per_mol_of_atoms": 1.21, "density_g_per_cm3": 9.95, "volume_Å3_per_atom": 22.36, "magnetic_order": "none", "formation_energy_with_spin_orbit_eV_per_atom": -0.682, "band_gap_with_spin_orbit_eV": 0.0, "states_at_fermi_level_with_spin_orbit_per_eV_per_atom": 0.52, "dimensions_of_bonding": 3, "is_polar": false, "nearest_neighbours_Å": {"Au–Ga": 2.6, "Pt–Ga": 2.6, "Ba–Pt": 3.48}, "neighbours": {"Ba": "2 Pt at 3.48 Å, 6 Au (2 at 3.48 and 4 at 3.52 Å) and 9 Ga (4 at 3.51, 4 at 3.56 and 1 at 3.79 Å)", "Pt": "4 Ga at 2.60 Å, 4 Au at 3.27 Å and 4 Ba at 3.48 Å", "Au1": "4 Ga at 2.60 Å, 4 Pt at 3.27 Å and 4 Ba at 3.48 Å", "Au2": "5 Ga (4 at 2.67 and 1 at 2.71 Å) and 4 Ba at 3.52 Å", "Ga1 and Ga2": "4 Au at 2.67 Å, 4 Ga at 3.27 Å and 4 Ba at 3.51 Å", "Ga3": "2 Pt at 2.60 Å, 3 Au (2 at 2.60 and 1 at 2.71 Å) and 5 Ba (4 at 3.56 and 1 at 3.79 Å)"}, "lowest_mixture_of_other_formulas": [{"formula": "BaAu2Ga2", "space_group": "P4/nmm", "share_of_atoms": 0.5, "formation_energy_eV_per_atom": -0.625, "structure_is_by_analogy": true}, {"formula": "BaPt2Ga4", "space_group": "Pnma", "share_of_atoms": 0.35, "formation_energy_eV_per_atom": -0.76, "structure_is_by_analogy": true}, {"formula": "BaAu2", "space_group": "P6/mmm", "share_of_atoms": 0.15, "formation_energy_eV_per_atom": -0.816, "structure_is_from": "the Materials Project"}], "energy_above_that_mixture_meV_per_atom": 23}, "notes_on_the_results": {"notes": ["No lower state came from starting with parallel spins."]}, "run_times": {"relaxation_and_ground_state": ["The learned potential PET-MAD, first guess at the structure, which DFT may not use (10 atoms): 12 s on 4 vCPUs (AMD EPYC).", "r²SCAN single point, 5 runs (10 atoms): from 13 s (144 k-points, light settings) to 28 s (384 k-points) on 4 vCPUs (AMD EPYC), summing to 1.8 min.", "r²SCAN relaxation (10 atoms, 192 k-points, 4 steps): 12 s on 16 vCPUs (AMD EPYC).", "r²SCAN single point with band energies (10 atoms, 196 k-points, bands at 121 k-points): 21 s on 16 vCPUs (AMD EPYC).", "r²SCAN single point with density of states (10 atoms, 147 k-points, 1,176-point k-mesh for the density of states): 19 s on 16 vCPUs (AMD EPYC).", "r²SCAN+SOC single point with density of states (10 atoms, 147 k-points, 1,176-point k-mesh for the density of states): 55 s on 16 vCPUs (AMD EPYC).", "Together these used 37 vCPU-minutes."]}}